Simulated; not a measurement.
{"fragment": "CO", "formula": "CO", "covered_by": "I*, 7 in the cell, or 6.2 a nm²", "face": "Mo(110)", "about": "Part of a network of reactions for the thermal atomic layer deposition of Mo on itself. The slab was cut from the crystal at rev-vdW-DF2's lattice (a = 3.149 Å), and is 6.7 Å thick, with its lowest 50% of atoms held. In rev-vdW-DF2's tests of this slab with Cl, CO and an adatom, a finer k-mesh than the energies' moved an energy of adsorption by up to 0.03 eV (1.5%), a wider cell (where the site was the same) by 0.02 eV (0.8%), and more held layers by 0.02 eV (0.9%), where the percentages are of those energies' mean size. ", "method": "Plane-wave PAW DFT in our DFT code. rev-vdW-DF2 made the structures and vibrations, from starts that learned potentials proposed, and r²SCAN+rVV10, optB88-vdW and RPBE are single points on those structures. optB88-vdW is close kin to rev-vdW-DF2, so their agreement shows little. RPBE has no dispersion, so it binds large fragments too weakly, to the slab and to each other. A star marks what is adsorbed. Energies are electronic, with no zero-point energy unless they say so. PET-MAD ran with D3 dispersion. The slab is Mo64, with its lowest 32 atoms held, in a cell of 1.12 nm² by 22.5 Å, with a dipole correction. Its k-mesh is 2×2 shifted for structures and 3×3 for energies, which are extrapolated from a Gaussian smearing of 0.2 eV. Each energy had a search for lower electronic states. rev-vdW-DF2's also tested for a magnet, and the other methods have spin only where it found one. In a bond or a structure the slab's atoms are marked (s) and the layer's (l), and z is from the slab's highest atom under the layer alone. Atoms count as bonded within 1.22 times the sum of their covalent radii plus 0.1 Å, and hollows of different stacking aren't told apart. Wavenumbers are with the slab held still, so by the reduced mass the stretch of a bond to one of its atoms is too low, by up to about half where that atom is much the lighter. The layer is held still too, so the stretch of a heavy atom's bond to one of its light atoms can be several times too low. The layer's copies are spectators, and whatever the equation names is added to them. Every structure has that same count, which stay whole on the slab but are arranged anew, and its energy is taken against the layer alone, as its own search arranged it, which needn't be the lowest way. What is added can squeeze the spectators into the rest of a small cell, which can cost more than on a wide face at this coverage. Only a metal atom that is added, bare or in a complex, may bond to spectators, and not if one of its ligands is their like. Any other bond to one counts as another species, and so as another step. Whether such a layer would form, or last at a process's temperature, isn't tested here.", "the_layer_alone_in_rev-vdW-DF2": {"copies_by_their_bonds": {"I to 3 Mo": 6, "I to 4 Mo": 1}}, "known_errors": ["Against 9 binding energies of H, O and small molecules on Ru, Rh and Ir, derived from measurements, the mean absolute error was 0.33 eV (29% of the mean size) in rev-vdW-DF2, 0.49 (43%) in r²SCAN+rVV10, 0.33 (29%) in optB88-vdW and 0.29 (25%) in RPBE. In rev-vdW-DF2, all of them were too strong. RPBE's error is mostly that of NH₃ and two alkanes, which it binds too weakly or not at all. In rev-vdW-DF2, 7 differences between them of over 0.2 eV (0.61 on average) were 25% off, and 100% had the right sign. So rev-vdW-DF2 missed our pass mark (0.2 eV and 25%, with differences under 50% off and 85% right in sign). Trends between faces are barely tested. No measured case had a halogen, a precursor or a large ligand, or was on Mo or a compound.", "That check is of clean faces. Among spectators only two values were checked, water's binding among O on Ru and CO's barrier to burning among O on Rh (with 0.44 of a layer, against the measured 0.5), and the mean absolute error was 0.18 eV (20% of the mean size) in rev-vdW-DF2, 0.33 (37%) in r²SCAN+rVV10, 0.18 (21%) in optB88-vdW and 0.27 (30%) in RPBE. These are too few for a pass.", "A lower arrangement may exist. A fragment that is no step's reactant has seldom had such a start.", "Of 161 random states and tops on covered faces, a search twice as long from another seed found one lower by over 0.1 eV for 29 (18%), by 1.12 eV at most, and only a higher one for 25. It found one for 1 of the 2 that had none.", "In 14 random cases with no spin in the narrower cells, VASP's r²SCAN+rVV10 gave the saddles' heights over their two ends within 0.008 eV of this program's on average (1.0% of their mean size), and 0.04 eV at worst."], "search": "The learned potential PET-MAD relaxed 72 starts, and then 32 changes to the lowest. Some were set aside, as it left the surface (2 starts). Another learned potential relaxed the lowest again. DFT relaxed 3 of the proposed structures.", "reaction": "CO(g) → CO*", "its_energy_eV": {"covered": {"rev-vdW-DF2": -1.75, "r²SCAN+rVV10": -1.85, "optB88-vdW": -1.71, "RPBE": -1.12, "range": "0.73 eV, 45% of their mean size (0.14 eV without RPBE)", "signs": "agree"}, "clean": {"rev-vdW-DF2": -1.97, "r²SCAN+rVV10": -2.17, "optB88-vdW": -1.91, "RPBE": -1.45}}, "rise_from_the_clean_face_eV": {"rev-vdW-DF2": 0.23, "r²SCAN+rVV10": 0.32, "optB88-vdW": 0.2, "RPBE": 0.33, "range": "0.13 eV, 48% of their mean size (0.12 eV without RPBE)", "signs": "agree"}, "in_rev-vdW-DF2": {"bonded": "C to 1 Mo", "bonded_on_the_clean_face": "C to 2 Mo; O to 1 Mo", "bonds_to_the_slab_Å": {"C1–Mo(s)": [2.01]}, "own_bonds_Å": {"C1–O2": 1.18}, "bader_charge_e": -0.56, "bader_charges_e": {"C1": 0.58, "O2": -1.13}, "work_function_eV": {"the_layer_alone": 4.12, "with_it": 4.26}, "wavenumbers_cm-1": "74 99 334 395 417 1813", "to_the_nearest_spectators_Å": ["C1–I(l) 3.75", "C1–I(l) 3.75", "C1–I(l) 3.77"], "structure_Å": "C1 0.00 0.00 1.73; O2 0.23 -0.17 2.87; Mo(s) -0.64 0.45 -0.12; I(l) 0.18 3.71 2.25; I(l) -3.44 -1.41 2.25; I(l) 3.57 1.10 2.21"}, "run_times": ["a search for a fragment's layers with the learned potential PET-MAD (74 atoms): 528 s on 16 vCPUs (AMD EPYC).", "anneals by molecular dynamics, and relaxations with a learned potential, and not DFT (71 atoms): 73 s on one shared H100.", "relaxations with a learned potential, and not DFT, 2 runs (71 to 73 atoms): 1 to 2 s each on one shared H100.", "rev-vdW-DF2 relaxation of a slab in our DFT code, 8 runs (71 to 73 atoms): 49 to 320 s each on 16 vCPUs (AMD EPYC, Intel Xeon).", "rev-vdW-DF2 single point on a slab in our DFT code, with a search for lower electronic states, 3 runs (71 to 73 atoms): 50 to 400 s each on 16 vCPUs (AMD EPYC, Intel Xeon).", "a search for a fragment's poses with the learned potential PET-MAD (66 atoms): 71 s on 16 vCPUs (AMD EPYC).", "a search for a fragment's poses among spectators with the learned potential PET-MAD (73 atoms): 200 s on 16 vCPUs (Intel Xeon).", "r²SCAN+rVV10 single point on a slab in our DFT code, with a search for lower electronic states, 2 runs (71 to 73 atoms): 153 to 249 s each on 16 vCPUs (AMD EPYC, Intel Xeon).", "optB88-vdW single point on a slab in our DFT code, with a search for lower electronic states, 2 runs (71 to 73 atoms): 46 to 107 s each on 16 vCPUs (AMD EPYC, Intel Xeon).", "RPBE single point on a slab in our DFT code, with a search for lower electronic states, 2 runs (71 to 73 atoms): 42 to 89 s each on 16 vCPUs (AMD EPYC, Intel Xeon).", "rev-vdW-DF2 force constants of an adsorbate by finite differences in our DFT code (73 atoms): 196 s on 16 vCPUs (AMD EPYC)."]}